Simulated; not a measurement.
{"series": "On LaF₃(0001), one La atom takes 3 of an anionic ligand in exchange for the surface's halide", "what_changes": "the ligand", "about": "These values are gathered from the members' own records, and the series may have further members that aren't given here. A pair of members is compared in the methods that have both. The methods disagree on it if two put it in opposite orders, each by more than any stated margin, and it's otherwise too close to tell if one is within that margin. Signs are counted likewise. A percentage is null where the mean size is within the margin. Agreement between methods doesn't show that they're right.", "quantities": [{"quantity": "the energy to take up the last ligand from its acid, in eV", "methods_and_checks": ["A model of a step in thermal atomic layer etching. Materials and reagents are varied systematically, so this pair needn't be a known or workable etch. Each value is the energy of its equation's right side less the left, so a large positive one is a very unfavourable step. What isn't in square brackets is a gas. Each gas is the one written molecule, though some would condense or form dimers, as those of Al and Ga do strongly. Plane-wave PAW DFT, with no zero-point terms. Learned potentials proposed the structures, r²SCAN+rVV10 converged them, and any other method is a single point on those. RPBE has no dispersion term, so can put a state that dispersion binds, as it does a large adsorbed molecule, far too high. This sort missed our check against the temperatures at which chlorosilanes and TiCl₄ begin to etch fluoride powders, which tests only an order. Over 17 cases, the energy of an atom's whole removal from one flat face in r²SCAN+rVV10 put 28 of 38 like pairs (74%) in the measured order, where the mark was 75% and chance gives 50%. Those cases rest on seven slabs, and no other ligand or sort of surface was tested. With two or more ligands on the atom, one search alone can miss a far lower form. "], "members": [{"member": "Br", "note": "[La with 2 Br] + HBr → [La with 3 Br] + HF.", "r²SCAN+rVV10": -0.18, "HSE06-D3(BJ)": -0.38, "rev-vdW-DF2": -0.09, "RPBE": 0.15, "ωB97M-V": -0.22}, {"member": "CF₃COO", "note": "[La with 2 CF₃COO] + CF₃COOH → [La with 3 CF₃COO] + HF.", "r²SCAN+rVV10": -0.31, "HSE06-D3(BJ)": -0.26, "rev-vdW-DF2": -0.18, "RPBE": 0.51, "ωB97M-V": -0.37}, {"member": "CH₃", "note": "[La with 2 CH₃] + CH₄ → [La with 3 CH₃] + HF. With 2 CH₃, a form with a ligand on a neighbouring atom may lie lower. With 3 CH₃, a form with a ligand on a neighbouring atom may lie lower.", "r²SCAN+rVV10": 3.51, "HSE06-D3(BJ)": 3.32, "rev-vdW-DF2": 3.38, "RPBE": 3.52, "ωB97M-V": 3.43}, {"member": "CH₃COO", "note": "[La with 2 CH₃COO] + CH₃COOH → [La with 3 CH₃COO] + HF.", "r²SCAN+rVV10": -0.08, "HSE06-D3(BJ)": -0.25, "rev-vdW-DF2": -0.11, "RPBE": 0.21, "ωB97M-V": -0.19}, {"member": "Cl", "note": "[La with 2 Cl] + HCl → [La with 3 Cl] + HF.", "r²SCAN+rVV10": -0.12, "HSE06-D3(BJ)": -0.27, "rev-vdW-DF2": -0.07, "RPBE": 0.1, "ωB97M-V": -0.18}, {"member": "C₂H₅", "note": "[La with 2 C₂H₅] + C₂H₆ → [La with 3 C₂H₅] + HF. With 3 C₂H₅, a ligand is mainly bonded to a neighbouring La atom. By a learned potential, the surface with 3 C₂H₅ on its La atom and 3 F fewer is metastable by about 0.4 eV.", "r²SCAN+rVV10": 3.65, "HSE06-D3(BJ)": 3.44, "rev-vdW-DF2": 3.55, "RPBE": 3.94, "ωB97M-V": 3.62}, {"member": "H", "note": "[La with 2 H] + H₂ → [La with 3 H] + HF. With 2 H, a form with a ligand on a neighbouring atom may lie lower. With 3 H, a form with a ligand on a neighbouring atom may lie lower. With 3 H, 1 H lies under the surface, and no way there was calculated. So that state's energy isn't that of binding on top.", "r²SCAN+rVV10": 2.42, "HSE06-D3(BJ)": 2.11, "rev-vdW-DF2": 2.27, "RPBE": 1.99, "ωB97M-V": 2.34}, {"member": "HCOO", "note": "[La with 2 HCOO] + HCOOH → [La with 3 HCOO] + HF.", "r²SCAN+rVV10": -0.04, "HSE06-D3(BJ)": -0.07, "rev-vdW-DF2": 0.04, "RPBE": 0.48, "ωB97M-V": -0.1}, {"member": "I", "note": "[La with 2 I] + HI → [La with 3 I] + HF.", "r²SCAN+rVV10": -0.08, "HSE06-D3(BJ)": -0.37, "rev-vdW-DF2": 0.02, "RPBE": 0.28, "ωB97M-V": -0.16}, {"member": "Me₂amd", "note": "[La with 2 Me₂amd] + H(Me₂amd) → [La with 3 Me₂amd] + HF. With 3 Me₂amd, a ligand is mainly bonded to a neighbouring La atom. Me₂amd is N,N'-dimethylacetamidinate. By a learned potential, the surface with 3 Me₂amd on its La atom and 3 F fewer is metastable by about 1.2 eV. Its own record lists a doubt.", "r²SCAN+rVV10": 2.14, "HSE06-D3(BJ)": 1.98, "rev-vdW-DF2": 2.06, "RPBE": 3.23, "ωB97M-V": 2.12}, {"member": "NH₂", "note": "[La with 2 NH₂] + NH₃ → [La with 3 NH₂] + HF. By a learned potential, the surface with 3 NH₂ on its La atom and 3 F fewer is metastable by about 0.3 eV.", "r²SCAN+rVV10": 1.84, "HSE06-D3(BJ)": 1.7, "rev-vdW-DF2": 1.75, "RPBE": 1.85, "ωB97M-V": 1.77}, {"member": "NMe₂", "note": "[La with 2 NMe₂] + HNMe₂ → [La with 3 NMe₂] + HF. NMe₂ is dimethylamide. By a learned potential, the surface with 2 NMe₂ on its La atom and 2 F fewer is metastable by about 0.5 eV.", "r²SCAN+rVV10": 2.18, "HSE06-D3(BJ)": 2.06, "rev-vdW-DF2": 2.16, "RPBE": 2.91, "ωB97M-V": 2.16}, {"member": "OCH₃", "note": "[La with 2 OCH₃] + CH₃OH → [La with 3 OCH₃] + HF.", "r²SCAN+rVV10": 0.61, "HSE06-D3(BJ)": 0.58, "rev-vdW-DF2": 0.6, "RPBE": 1.03, "ωB97M-V": 0.62}, {"member": "OH", "note": "[La with 2 OH] + H₂O → [La with 3 OH] + HF.", "r²SCAN+rVV10": 0.74, "HSE06-D3(BJ)": 0.68, "rev-vdW-DF2": 0.7, "RPBE": 0.79, "ωB97M-V": 0.71}, {"member": "OiPr", "note": "[La with 2 OiPr] + iPrOH → [La with 3 OiPr] + HF. OiPr is isopropoxide.", "r²SCAN+rVV10": 0.45, "HSE06-D3(BJ)": 0.34, "RPBE": 1.22, "ωB97M-V": 0.38}, {"member": "SCH₃", "note": "[La with 2 SCH₃] + CH₃SH → [La with 3 SCH₃] + HF.", "r²SCAN+rVV10": 0.78, "HSE06-D3(BJ)": 0.54, "rev-vdW-DF2": 0.79, "RPBE": 1.25, "ωB97M-V": 0.73}, {"member": "acac", "note": "[La with 2 acac] + Hacac → [La with 3 acac] + HF. acac is acetylacetonate. By a learned potential, the surface with 3 acac on its La atom and 3 F fewer is metastable by about 0.9 eV.", "r²SCAN+rVV10": 0.55, "HSE06-D3(BJ)": 0.58, "rev-vdW-DF2": 0.61, "RPBE": 1.91, "ωB97M-V": 0.36}, {"member": "acnac", "note": "No reliable value was found."}, {"member": "dmae", "note": "[La with 2 dmae] + Hdmae → [La with 3 dmae] + HF. dmae is 2-dimethylaminoethoxide. Its own record lists a doubt.", "r²SCAN+rVV10": 0.03, "HSE06-D3(BJ)": -0.1, "rev-vdW-DF2": 0.09, "RPBE": 1.27, "ωB97M-V": -0.07}, {"member": "hfac", "note": "[La with 2 hfac] + Hhfac → [La with 3 hfac] + HF. hfac is hexafluoroacetylacetonate. By a learned potential, the surface with 3 hfac on its La atom and 3 F fewer is metastable by about 0.9 eV. Its own record lists a doubt.", "r²SCAN+rVV10": 0.4, "HSE06-D3(BJ)": 0.72, "rev-vdW-DF2": 0.69, "RPBE": 2.38, "ωB97M-V": 0.35}, {"member": "tfac", "note": "[La with 2 tfac] + Htfac → [La with 3 tfac] + HF. With 3 tfac, a ligand is mainly bonded to a neighbouring La atom. tfac is trifluoroacetylacetonate. By a learned potential, the surface with 3 tfac on its La atom and 3 F fewer is metastable by about 0.9 eV. Its own record lists a doubt.", "r²SCAN+rVV10": 0.51, "rev-vdW-DF2": 0.57, "ωB97M-V": 0.38}]}, {"quantity": "the energy for the atom to leave with its ligands, in eV", "methods_and_checks": ["A model of a step in thermal atomic layer etching. Materials and reagents are varied systematically, so this pair needn't be a known or workable etch. Each value is the energy of its equation's right side less the left, so a large positive one is a very unfavourable step. What isn't in square brackets is a gas. Each gas is the one written molecule, though some would condense or form dimers, as those of Al and Ga do strongly. Plane-wave PAW DFT, with no zero-point terms. Learned potentials proposed the structures, r²SCAN+rVV10 converged them, and any other method is a single point on those. RPBE has no dispersion term, so can put a state that dispersion binds, as it does a large adsorbed molecule, far too high. This sort missed our check against the temperatures at which chlorosilanes and TiCl₄ begin to etch fluoride powders, which tests only an order. Over 17 cases, the energy of an atom's whole removal from one flat face in r²SCAN+rVV10 put 28 of 38 like pairs (74%) in the measured order, where the mark was 75% and chance gives 50%. Those cases rest on seven slabs, and no other ligand or sort of surface was tested. With two or more ligands on the atom, one search alone can miss a far lower form. "], "members": [{"member": "Br", "note": "[La with 3 Br] → [vacancy] + LaBr₃.", "r²SCAN+rVV10": 6.89, "HSE06-D3(BJ)": 6.82, "rev-vdW-DF2": 5.91, "RPBE": 2.97, "ωB97M-V": 7.27}, {"member": "CF₃COO", "note": "[La with 3 CF₃COO] → [vacancy] + La(CF₃COO)₃.", "r²SCAN+rVV10": 6.9, "HSE06-D3(BJ)": 6.3, "rev-vdW-DF2": 5.71, "RPBE": 1.78, "ωB97M-V": 7.17}, {"member": "CH₃", "note": "[La with 3 CH₃] → [vacancy] + La(CH₃)₃. With 3 CH₃, a form with a ligand on a neighbouring atom may lie lower.", "r²SCAN+rVV10": 5.27, "HSE06-D3(BJ)": 4.98, "rev-vdW-DF2": 4.44, "RPBE": 1.68, "ωB97M-V": 5.59}, {"member": "CH₃COO", "note": "[La with 3 CH₃COO] → [vacancy] + La(CH₃COO)₃.", "r²SCAN+rVV10": 6.36, "HSE06-D3(BJ)": 6.13, "rev-vdW-DF2": 5.43, "RPBE": 2.13, "ωB97M-V": 6.7}, {"member": "Cl", "note": "[La with 3 Cl] → [vacancy] + LaCl₃.", "r²SCAN+rVV10": 6.86, "HSE06-D3(BJ)": 6.67, "rev-vdW-DF2": 5.91, "RPBE": 3.08, "ωB97M-V": 7.21}, {"member": "C₂H₅", "note": "[La with 3 C₂H₅] → [vacancy] + La(C₂H₅)₃. With 3 C₂H₅, a ligand is mainly bonded to a neighbouring La atom. By a learned potential, the surface with 3 C₂H₅ on its La atom and 3 F fewer is metastable by about 0.4 eV.", "r²SCAN+rVV10": 4.89, "HSE06-D3(BJ)": 4.68, "rev-vdW-DF2": 4.07, "RPBE": 0.86, "ωB97M-V": 5.23}, {"member": "H", "note": "[La with 3 H] → [vacancy] + LaH₃. With 3 H, a form with a ligand on a neighbouring atom may lie lower. With 3 H, 1 H lies under the surface, and no way there was calculated. So that state's energy isn't that of binding on top.", "r²SCAN+rVV10": 6.78, "HSE06-D3(BJ)": 6.66, "rev-vdW-DF2": 6.17, "RPBE": 4.41, "ωB97M-V": 6.88}, {"member": "HCOO", "note": "[La with 3 HCOO] → [vacancy] + La(HCOO)₃.", "r²SCAN+rVV10": 6.28, "HSE06-D3(BJ)": 5.98, "rev-vdW-DF2": 5.33, "RPBE": 2.29, "ωB97M-V": 6.59}, {"member": "I", "note": "[La with 3 I] → [vacancy] + LaI₃.", "r²SCAN+rVV10": 6.88, "HSE06-D3(BJ)": 7.01, "rev-vdW-DF2": 5.92, "RPBE": 2.85, "ωB97M-V": 7.36}, {"member": "Me₂amd", "note": "[La with 3 Me₂amd] → [vacancy] + La(Me₂amd)₃. With 3 Me₂amd, a ligand is mainly bonded to a neighbouring La atom. By a learned potential, the surface with 3 Me₂amd on its La atom and 3 F fewer is metastable by about 1.2 eV. Its own record lists a doubt.", "r²SCAN+rVV10": 4.22, "HSE06-D3(BJ)": 4.05, "rev-vdW-DF2": 3.32, "RPBE": -1.39, "ωB97M-V": 4.44}, {"member": "NH₂", "note": "[La with 3 NH₂] → [vacancy] + La(NH₂)₃. By a learned potential, the surface with 3 NH₂ on its La atom and 3 F fewer is metastable by about 0.3 eV.", "r²SCAN+rVV10": 6.02, "HSE06-D3(BJ)": 5.72, "rev-vdW-DF2": 5.13, "RPBE": 2.51, "ωB97M-V": 6.22}, {"member": "NMe₂", "note": "[La with 3 NMe₂] → [vacancy] + La(NMe₂)₃. By a learned potential, the surface with 3 NMe₂ on its La atom and 3 F fewer is metastable by about 0.4 eV.", "r²SCAN+rVV10": 5.14, "HSE06-D3(BJ)": 4.88, "rev-vdW-DF2": 4.17, "RPBE": 0.31, "ωB97M-V": 5.47}, {"member": "OCH₃", "note": "[La with 3 OCH₃] → [vacancy] + La(OCH₃)₃.", "r²SCAN+rVV10": 6.59, "HSE06-D3(BJ)": 6.21, "rev-vdW-DF2": 5.63, "RPBE": 2.52, "ωB97M-V": 6.81}, {"member": "OH", "note": "[La with 3 OH] → [vacancy] + La(OH)₃.", "r²SCAN+rVV10": 6.53, "HSE06-D3(BJ)": 6.14, "rev-vdW-DF2": 5.58, "RPBE": 3.14, "ωB97M-V": 6.73}, {"member": "OiPr", "note": "[La with 3 OiPr] → [vacancy] + La(OiPr)₃.", "r²SCAN+rVV10": 7.03, "HSE06-D3(BJ)": 6.75, "rev-vdW-DF2": 5.91, "RPBE": 1.83, "ωB97M-V": 7.41}, {"member": "SCH₃", "note": "[La with 3 SCH₃] → [vacancy] + La(SCH₃)₃.", "r²SCAN+rVV10": 6.86, "HSE06-D3(BJ)": 6.93, "rev-vdW-DF2": 5.98, "RPBE": 2.75, "ωB97M-V": 7.27}, {"member": "acac", "note": "[La with 3 acac] → [vacancy] + La(acac)₃. By a learned potential, the surface with 3 acac on its La atom and 3 F fewer is metastable by about 0.9 eV.", "r²SCAN+rVV10": 5.08, "HSE06-D3(BJ)": 4.74, "rev-vdW-DF2": 4.04, "RPBE": -0.85, "ωB97M-V": 5.38}, {"member": "acnac", "note": "No reliable value was found."}, {"member": "dmae", "note": "[La with 3 dmae] → [vacancy] + La(dmae)₃. Its own record lists a doubt.", "r²SCAN+rVV10": 7.23, "HSE06-D3(BJ)": 7.08, "rev-vdW-DF2": 6.14, "RPBE": 1.72, "ωB97M-V": 7.63}, {"member": "hfac", "note": "[La with 3 hfac] → [vacancy] + La(hfac)₃. By a learned potential, the surface with 3 hfac on its La atom and 3 F fewer is metastable by about 0.9 eV. Its own record lists a doubt.", "r²SCAN+rVV10": 5.39, "HSE06-D3(BJ)": 4.22, "rev-vdW-DF2": 3.82, "RPBE": -2.15, "ωB97M-V": 5.58}, {"member": "tfac", "note": "[La with 3 tfac] → [vacancy] + La(tfac)₃. With 3 tfac, a ligand is mainly bonded to a neighbouring La atom. By a learned potential, the surface with 3 tfac on its La atom and 3 F fewer is metastable by about 0.9 eV. Its own record lists a doubt.", "r²SCAN+rVV10": 5.16, "HSE06-D3(BJ)": 4.62, "rev-vdW-DF2": 3.98, "RPBE": -1.07, "ωB97M-V": 5.45}], "agreement": {"margin": 0.03, "all methods but RPBE": {"on_each_member's_sign": {"agree": 20, "disagree": 0}, "on_each_pair's_order": {"agree": 159, "disagree": 19, "too_close_to_tell": 12}}, "all methods": {"on_each_member's_sign": {"agree": 16, "disagree": 4}, "on_each_pair's_order": {"agree": 127, "disagree": 58, "too_close_to_tell": 5}}, "HSE06-D3(BJ) against r²SCAN+rVV10": {"on_each_member's_sign": {"agree": 20, "disagree": 0}, "on_each_pair's_order": {"agree": 166, "disagree": 13, "too_close_to_tell": 11}, "mean_difference": -0.29, "mean_absolute_difference_as_percent_of_the_mean_size": 5.1, "mean_absolute_difference_in_changes_between_members_as_percent_of_their_mean_size": 27.1}, "rev-vdW-DF2 against r²SCAN+rVV10": {"on_each_member's_sign": {"agree": 20, "disagree": 0}, "on_each_pair's_order": {"agree": 160, "disagree": 16, "too_close_to_tell": 14}, "mean_difference": -0.988, "mean_absolute_difference_as_percent_of_the_mean_size": 16.2, "mean_absolute_difference_in_changes_between_members_as_percent_of_their_mean_size": 19.2}, "ωB97M-V against r²SCAN+rVV10": {"on_each_member's_sign": {"agree": 20, "disagree": 0}, "on_each_pair's_order": {"agree": 177, "disagree": 2, "too_close_to_tell": 11}, "mean_difference": 0.301, "mean_absolute_difference_as_percent_of_the_mean_size": 4.9, "mean_absolute_difference_in_changes_between_members_as_percent_of_their_mean_size": 10.5}, "RPBE against r²SCAN+rVV10": {"on_each_member's_sign": {"agree": 16, "disagree": 4}, "on_each_pair's_order": {"agree": 128, "disagree": 52, "too_close_to_tell": 10}, "mean_difference": -4.55, "mean_absolute_difference_as_percent_of_the_mean_size": 74.4, "mean_absolute_difference_in_changes_between_members_as_percent_of_their_mean_size": 131.3}}}, {"quantity": "the energy of the whole removal from this site, in eV", "methods_and_checks": ["A model of a step in thermal atomic layer etching. Materials and reagents are varied systematically, so this pair needn't be a known or workable etch. Each value is the energy of its equation's right side less the left, so a large positive one is a very unfavourable step. What isn't in square brackets is a gas. Each gas is the one written molecule, though some would condense or form dimers, as those of Al and Ga do strongly. Plane-wave PAW DFT, with no zero-point terms. Learned potentials proposed the structures, r²SCAN+rVV10 converged them, and any other method is a single point on those. RPBE has no dispersion term, so can put a state that dispersion binds, as it does a large adsorbed molecule, far too high. This sort missed our check against the temperatures at which chlorosilanes and TiCl₄ begin to etch fluoride powders, which tests only an order. Over 17 cases, the energy of an atom's whole removal from one flat face in r²SCAN+rVV10 put 28 of 38 like pairs (74%) in the measured order, where the mark was 75% and chance gives 50%. Those cases rest on seven slabs, and no other ligand or sort of surface was tested. With two or more ligands on the atom, one search alone can miss a far lower form. "], "members": [{"member": "Br", "note": "[surface] + 3 HBr → [vacancy] + LaBr₃ + 3 HF.", "r²SCAN+rVV10": 6.27, "HSE06-D3(BJ)": 5.6, "rev-vdW-DF2": 5.55, "RPBE": 3.24, "ωB97M-V": 6.48}, {"member": "CF₃COO", "note": "[surface] + 3 CF₃COOH → [vacancy] + La(CF₃COO)₃ + 3 HF.", "r²SCAN+rVV10": 5.94, "HSE06-D3(BJ)": 5.43, "rev-vdW-DF2": 5.12, "RPBE": 3.17, "ωB97M-V": 6.02}, {"member": "CH₃", "note": "[surface] + 3 CH₄ → [vacancy] + La(CH₃)₃ + 3 HF.", "r²SCAN+rVV10": 14.88, "HSE06-D3(BJ)": 14.07, "rev-vdW-DF2": 13.77, "RPBE": 11.42, "ωB97M-V": 15.01}, {"member": "CH₃COO", "note": "[surface] + 3 CH₃COOH → [vacancy] + La(CH₃COO)₃ + 3 HF.", "r²SCAN+rVV10": 6.02, "HSE06-D3(BJ)": 5.51, "rev-vdW-DF2": 5.19, "RPBE": 3.28, "ωB97M-V": 6.11}, {"member": "Cl", "note": "[surface] + 3 HCl → [vacancy] + LaCl₃ + 3 HF.", "r²SCAN+rVV10": 6.46, "HSE06-D3(BJ)": 5.82, "rev-vdW-DF2": 5.66, "RPBE": 3.37, "ωB97M-V": 6.64}, {"member": "C₂H₅", "note": "[surface] + 3 C₂H₆ → [vacancy] + La(C₂H₅)₃ + 3 HF.", "r²SCAN+rVV10": 14.64, "HSE06-D3(BJ)": 13.91, "rev-vdW-DF2": 13.58, "RPBE": 11.51, "ωB97M-V": 14.86}, {"member": "H", "note": "[surface] + 3 H₂ → [vacancy] + LaH₃ + 3 HF.", "r²SCAN+rVV10": 13.98, "HSE06-D3(BJ)": 13.0, "rev-vdW-DF2": 12.98, "RPBE": 10.41, "ωB97M-V": 13.86}, {"member": "HCOO", "note": "[surface] + 3 HCOOH → [vacancy] + La(HCOO)₃ + 3 HF.", "r²SCAN+rVV10": 6.1, "HSE06-D3(BJ)": 5.6, "rev-vdW-DF2": 5.28, "RPBE": 3.34, "ωB97M-V": 6.18}, {"member": "I", "note": "[surface] + 3 HI → [vacancy] + LaI₃ + 3 HF.", "r²SCAN+rVV10": 6.52, "HSE06-D3(BJ)": 5.78, "rev-vdW-DF2": 5.86, "RPBE": 3.52, "ωB97M-V": 6.76}, {"member": "Me₂amd", "note": "[surface] + 3 H(Me₂amd) → [vacancy] + La(Me₂amd)₃ + 3 HF. Its own record lists a doubt.", "r²SCAN+rVV10": 8.1, "HSE06-D3(BJ)": 7.39, "rev-vdW-DF2": 7.16, "RPBE": 5.39, "ωB97M-V": 8.17}, {"member": "NH₂", "note": "[surface] + 3 NH₃ → [vacancy] + La(NH₂)₃ + 3 HF.", "r²SCAN+rVV10": 11.08, "HSE06-D3(BJ)": 10.39, "rev-vdW-DF2": 9.99, "RPBE": 7.74, "ωB97M-V": 11.16}, {"member": "NMe₂", "note": "[surface] + 3 HNMe₂ → [vacancy] + La(NMe₂)₃ + 3 HF.", "r²SCAN+rVV10": 10.87, "HSE06-D3(BJ)": 10.22, "rev-vdW-DF2": 9.77, "RPBE": 7.82, "ωB97M-V": 11.14}, {"member": "OCH₃", "note": "[surface] + 3 CH₃OH → [vacancy] + La(OCH₃)₃ + 3 HF.", "r²SCAN+rVV10": 8.29, "HSE06-D3(BJ)": 7.73, "rev-vdW-DF2": 7.2, "RPBE": 5.09, "ωB97M-V": 8.47}, {"member": "OH", "note": "[surface] + 3 H₂O → [vacancy] + La(OH)₃ + 3 HF.", "r²SCAN+rVV10": 8.51, "HSE06-D3(BJ)": 7.97, "rev-vdW-DF2": 7.44, "RPBE": 5.27, "ωB97M-V": 8.58}, {"member": "OiPr", "note": "[surface] + 3 iPrOH → [vacancy] + La(OiPr)₃ + 3 HF.", "r²SCAN+rVV10": 8.24, "HSE06-D3(BJ)": 7.64, "rev-vdW-DF2": 7.15, "RPBE": 5.18, "ωB97M-V": 8.41}, {"member": "SCH₃", "note": "[surface] + 3 CH₃SH → [vacancy] + La(SCH₃)₃ + 3 HF.", "r²SCAN+rVV10": 8.99, "HSE06-D3(BJ)": 8.3, "rev-vdW-DF2": 8.14, "RPBE": 6.05, "ωB97M-V": 9.3}, {"member": "acac", "note": "[surface] + 3 Hacac → [vacancy] + La(acac)₃ + 3 HF.", "r²SCAN+rVV10": 5.66, "HSE06-D3(BJ)": 5.06, "rev-vdW-DF2": 4.88, "RPBE": 3.02, "ωB97M-V": 5.52}, {"member": "acnac", "note": "[surface] + 3 Hacnac → [vacancy] + La(acnac)₃ + 3 HF. Its own record lists a doubt.", "r²SCAN+rVV10": 6.81, "HSE06-D3(BJ)": 6.19, "rev-vdW-DF2": 5.99, "RPBE": 4.24, "ωB97M-V": 6.73}, {"member": "dmae", "note": "[surface] + 3 Hdmae → [vacancy] + La(dmae)₃ + 3 HF. Its own record lists a doubt.", "r²SCAN+rVV10": 6.87, "HSE06-D3(BJ)": 6.38, "rev-vdW-DF2": 5.94, "RPBE": 4.68, "ωB97M-V": 6.98}, {"member": "hfac", "note": "[surface] + 3 Hhfac → [vacancy] + La(hfac)₃ + 3 HF. Its own record lists a doubt.", "r²SCAN+rVV10": 5.12, "HSE06-D3(BJ)": 4.55, "rev-vdW-DF2": 4.36, "RPBE": 2.54, "ωB97M-V": 5.05}, {"member": "tfac", "note": "[surface] + 3 Htfac → [vacancy] + La(tfac)₃ + 3 HF. Its own record lists a doubt.", "r²SCAN+rVV10": 5.44, "HSE06-D3(BJ)": 4.83, "rev-vdW-DF2": 4.68, "RPBE": 2.84, "ωB97M-V": 5.28}], "agreement": {"margin": 0.03, "all methods but RPBE": {"on_each_member's_sign": {"agree": 21, "disagree": 0}, "on_each_pair's_order": {"agree": 204, "disagree": 2, "too_close_to_tell": 4}}, "all methods": {"on_each_member's_sign": {"agree": 21, "disagree": 0}, "on_each_pair's_order": {"agree": 198, "disagree": 10, "too_close_to_tell": 2}}, "HSE06-D3(BJ) against r²SCAN+rVV10": {"on_each_member's_sign": {"agree": 21, "disagree": 0}, "on_each_pair's_order": {"agree": 208, "disagree": 1, "too_close_to_tell": 1}, "mean_difference": -0.639, "mean_absolute_difference_as_percent_of_the_mean_size": 7.7, "mean_absolute_difference_in_changes_between_members_as_percent_of_their_mean_size": 3.9}, "rev-vdW-DF2 against r²SCAN+rVV10": {"on_each_member's_sign": {"agree": 21, "disagree": 0}, "on_each_pair's_order": {"agree": 208, "disagree": 1, "too_close_to_tell": 1}, "mean_difference": -0.91, "mean_absolute_difference_as_percent_of_the_mean_size": 10.9, "mean_absolute_difference_in_changes_between_members_as_percent_of_their_mean_size": 5.2}, "ωB97M-V against r²SCAN+rVV10": {"on_each_member's_sign": {"agree": 21, "disagree": 0}, "on_each_pair's_order": {"agree": 208, "disagree": 0, "too_close_to_tell": 2}, "mean_difference": 0.0914, "mean_absolute_difference_as_percent_of_the_mean_size": 1.8, "mean_absolute_difference_in_changes_between_members_as_percent_of_their_mean_size": 4.8}, "RPBE against r²SCAN+rVV10": {"on_each_member's_sign": {"agree": 21, "disagree": 0}, "on_each_pair's_order": {"agree": 201, "disagree": 8, "too_close_to_tell": 1}, "mean_difference": -2.94, "mean_absolute_difference_as_percent_of_the_mean_size": 35.3, "mean_absolute_difference_in_changes_between_members_as_percent_of_their_mean_size": 11.8}}}, {"quantity": "the energy of the whole removal from the bulk crystal, in eV", "methods_and_checks": ["A model of a step in thermal atomic layer etching. Materials and reagents are varied systematically, so this pair needn't be a known or workable etch. Each value is the energy of its equation's right side less the left, so a large positive one is a very unfavourable step. What isn't in square brackets is a gas. Each gas is the one written molecule, though some would condense or form dimers, as those of Al and Ga do strongly. Plane-wave PAW DFT, with no zero-point terms. Learned potentials proposed the structures, r²SCAN+rVV10 converged them, and any other method is a single point on those. RPBE has no dispersion term, so can put a state that dispersion binds, as it does a large adsorbed molecule, far too high. This sort missed our check against the temperatures at which chlorosilanes and TiCl₄ begin to etch fluoride powders, which tests only an order. Over 17 cases, the energy of an atom's whole removal from one flat face in r²SCAN+rVV10 put 28 of 38 like pairs (74%) in the measured order, where the mark was 75% and chance gives 50%. Those cases rest on seven slabs, and no other ligand or sort of surface was tested. With two or more ligands on the atom, one search alone can miss a far lower form. "], "members": [{"member": "Br", "note": "[La's share of the crystal] + 3 HBr → LaBr₃ + 3 HF.", "r²SCAN+rVV10": 4.54, "HSE06-D3(BJ)": 4.13, "rev-vdW-DF2": 4.16, "RPBE": 2.57, "ωB97M-V": 4.71}, {"member": "CF₃COO", "note": "[La's share of the crystal] + 3 CF₃COOH → La(CF₃COO)₃ + 3 HF.", "r²SCAN+rVV10": 4.2, "HSE06-D3(BJ)": 3.97, "rev-vdW-DF2": 3.73, "RPBE": 2.51, "ωB97M-V": 4.26}, {"member": "CH₃", "note": "[La's share of the crystal] + 3 CH₄ → La(CH₃)₃ + 3 HF.", "r²SCAN+rVV10": 13.15, "HSE06-D3(BJ)": 12.61, "rev-vdW-DF2": 12.38, "RPBE": 10.76, "ωB97M-V": 13.24}, {"member": "CH₃COO", "note": "[La's share of the crystal] + 3 CH₃COOH → La(CH₃COO)₃ + 3 HF.", "r²SCAN+rVV10": 4.29, "HSE06-D3(BJ)": 4.04, "rev-vdW-DF2": 3.8, "RPBE": 2.61, "ωB97M-V": 4.34}, {"member": "Cl", "note": "[La's share of the crystal] + 3 HCl → LaCl₃ + 3 HF.", "r²SCAN+rVV10": 4.72, "HSE06-D3(BJ)": 4.36, "rev-vdW-DF2": 4.27, "RPBE": 2.7, "ωB97M-V": 4.87}, {"member": "C₂H₅", "note": "[La's share of the crystal] + 3 C₂H₆ → La(C₂H₅)₃ + 3 HF.", "r²SCAN+rVV10": 12.91, "HSE06-D3(BJ)": 12.44, "rev-vdW-DF2": 12.19, "RPBE": 10.85, "ωB97M-V": 13.09}, {"member": "H", "note": "[La's share of the crystal] + 3 H₂ → LaH₃ + 3 HF.", "r²SCAN+rVV10": 12.24, "HSE06-D3(BJ)": 11.53, "rev-vdW-DF2": 11.59, "RPBE": 9.74, "ωB97M-V": 12.09}, {"member": "HCOO", "note": "[La's share of the crystal] + 3 HCOOH → La(HCOO)₃ + 3 HF.", "r²SCAN+rVV10": 4.36, "HSE06-D3(BJ)": 4.13, "rev-vdW-DF2": 3.89, "RPBE": 2.67, "ωB97M-V": 4.41}, {"member": "I", "note": "[La's share of the crystal] + 3 HI → LaI₃ + 3 HF.", "r²SCAN+rVV10": 4.79, "HSE06-D3(BJ)": 4.32, "rev-vdW-DF2": 4.46, "RPBE": 2.86, "ωB97M-V": 4.99}, {"member": "Me₂amd", "note": "[La's share of the crystal] + 3 H(Me₂amd) → La(Me₂amd)₃ + 3 HF. Its own record lists a doubt.", "r²SCAN+rVV10": 6.36, "HSE06-D3(BJ)": 5.92, "rev-vdW-DF2": 5.77, "RPBE": 4.72, "ωB97M-V": 6.4}, {"member": "NH₂", "note": "[La's share of the crystal] + 3 NH₃ → La(NH₂)₃ + 3 HF.", "r²SCAN+rVV10": 9.35, "HSE06-D3(BJ)": 8.93, "rev-vdW-DF2": 8.6, "RPBE": 7.08, "ωB97M-V": 9.39}, {"member": "NMe₂", "note": "[La's share of the crystal] + 3 HNMe₂ → La(NMe₂)₃ + 3 HF.", "r²SCAN+rVV10": 9.14, "HSE06-D3(BJ)": 8.76, "rev-vdW-DF2": 8.38, "RPBE": 7.15, "ωB97M-V": 9.37}, {"member": "OCH₃", "note": "[La's share of the crystal] + 3 CH₃OH → La(OCH₃)₃ + 3 HF.", "r²SCAN+rVV10": 6.55, "HSE06-D3(BJ)": 6.26, "rev-vdW-DF2": 5.81, "RPBE": 4.43, "ωB97M-V": 6.7}, {"member": "OH", "note": "[La's share of the crystal] + 3 H₂O → La(OH)₃ + 3 HF.", "r²SCAN+rVV10": 6.77, "HSE06-D3(BJ)": 6.5, "rev-vdW-DF2": 6.05, "RPBE": 4.61, "ωB97M-V": 6.81}, {"member": "OiPr", "note": "[La's share of the crystal] + 3 iPrOH → La(OiPr)₃ + 3 HF.", "r²SCAN+rVV10": 6.51, "HSE06-D3(BJ)": 6.17, "rev-vdW-DF2": 5.76, "RPBE": 4.52, "ωB97M-V": 6.64}, {"member": "SCH₃", "note": "[La's share of the crystal] + 3 CH₃SH → La(SCH₃)₃ + 3 HF.", "r²SCAN+rVV10": 7.25, "HSE06-D3(BJ)": 6.83, "rev-vdW-DF2": 6.74, "RPBE": 5.38, "ωB97M-V": 7.53}, {"member": "acac", "note": "[La's share of the crystal] + 3 Hacac → La(acac)₃ + 3 HF.", "r²SCAN+rVV10": 3.93, "HSE06-D3(BJ)": 3.59, "rev-vdW-DF2": 3.49, "RPBE": 2.36, "ωB97M-V": 3.75}, {"member": "acnac", "note": "[La's share of the crystal] + 3 Hacnac → La(acnac)₃ + 3 HF. Its own record lists a doubt.", "r²SCAN+rVV10": 5.08, "HSE06-D3(BJ)": 4.72, "rev-vdW-DF2": 4.6, "RPBE": 3.58, "ωB97M-V": 4.96}, {"member": "dmae", "note": "[La's share of the crystal] + 3 Hdmae → La(dmae)₃ + 3 HF. Its own record lists a doubt.", "r²SCAN+rVV10": 5.14, "HSE06-D3(BJ)": 4.91, "rev-vdW-DF2": 4.55, "RPBE": 4.02, "ωB97M-V": 5.21}, {"member": "hfac", "note": "[La's share of the crystal] + 3 Hhfac → La(hfac)₃ + 3 HF. Its own record lists a doubt.", "r²SCAN+rVV10": 3.39, "HSE06-D3(BJ)": 3.08, "rev-vdW-DF2": 2.97, "RPBE": 1.87, "ωB97M-V": 3.28}, {"member": "tfac", "note": "[La's share of the crystal] + 3 Htfac → La(tfac)₃ + 3 HF. Its own record lists a doubt.", "r²SCAN+rVV10": 3.71, "HSE06-D3(BJ)": 3.37, "rev-vdW-DF2": 3.28, "RPBE": 2.18, "ωB97M-V": 3.51}], "agreement": {"margin": 0.03, "all methods but RPBE": {"on_each_member's_sign": {"agree": 21, "disagree": 0}, "on_each_pair's_order": {"agree": 204, "disagree": 2, "too_close_to_tell": 4}}, "all methods": {"on_each_member's_sign": {"agree": 21, "disagree": 0}, "on_each_pair's_order": {"agree": 198, "disagree": 10, "too_close_to_tell": 2}}, "HSE06-D3(BJ) against r²SCAN+rVV10": {"on_each_member's_sign": {"agree": 21, "disagree": 0}, "on_each_pair's_order": {"agree": 208, "disagree": 1, "too_close_to_tell": 1}, "mean_difference": -0.372, "mean_absolute_difference_as_percent_of_the_mean_size": 5.6, "mean_absolute_difference_in_changes_between_members_as_percent_of_their_mean_size": 3.9}, "rev-vdW-DF2 against r²SCAN+rVV10": {"on_each_member's_sign": {"agree": 21, "disagree": 0}, "on_each_pair's_order": {"agree": 208, "disagree": 1, "too_close_to_tell": 1}, "mean_difference": -0.567, "mean_absolute_difference_as_percent_of_the_mean_size": 8.6, "mean_absolute_difference_in_changes_between_members_as_percent_of_their_mean_size": 5.1}, "ωB97M-V against r²SCAN+rVV10": {"on_each_member's_sign": {"agree": 21, "disagree": 0}, "on_each_pair's_order": {"agree": 208, "disagree": 0, "too_close_to_tell": 2}, "mean_difference": 0.0557, "mean_absolute_difference_as_percent_of_the_mean_size": 1.9, "mean_absolute_difference_in_changes_between_members_as_percent_of_their_mean_size": 4.8}, "RPBE against r²SCAN+rVV10": {"on_each_member's_sign": {"agree": 21, "disagree": 0}, "on_each_pair's_order": {"agree": 201, "disagree": 8, "too_close_to_tell": 1}, "mean_difference": -1.87, "mean_absolute_difference_as_percent_of_the_mean_size": 28.3, "mean_absolute_difference_in_changes_between_members_as_percent_of_their_mean_size": 11.7}}}]}